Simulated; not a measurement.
{"formula": "Y6InGe2Te3", "space_group": "C2/m", "property": "electric field gradients and quadrupole couplings", "method": {"name": "r²SCAN+rVV10", "program": "dft", "known_error": "In our tests on 74 crystals, 83 quadrupole couplings of various elements lay typically 10% from the measured ones, and within 25% four times in five, though small ones can be far off."}, "notes": ["The gradients are for atoms at rest. Vzz is the tensor's principal value of largest size. A coupling is the size of eQVzz/h, for the isotope's tabulated quadrupole moment Q (Stone, IAEA, INDC(NDS)-0833, 2021). A site's number counts its element's sites in the structure's order.", "Spin–orbit coupling is left out, which can move the gradients at and beside In and Te. In our tests it moved some heavy elements' by next to nothing, and Bi's in Bi₂Se₃ by over half."], "caution": "Some of these results are doubtful; see the notes after them.", "values": {"sites": {"Y1": {"Vzz_1e21_V_per_m2": null}, "Y2": {"Vzz_1e21_V_per_m2": 0.91, "asymmetry": 0.34}, "Y3": {"Vzz_1e21_V_per_m2": 0.51, "asymmetry": 0.65}, "In": {"Vzz_1e21_V_per_m2": 12.8, "asymmetry": 0.61, "Vzz_axis": "along b", "isotope": "115In", "quadrupole_coupling_size_MHz": 239, "highest_NQR_line_MHz": 38.6}, "Ge": {"Vzz_1e21_V_per_m2": 1.0, "asymmetry": 0.88, "isotope": "73Ge", "quadrupole_coupling_size_MHz": 4.74, "highest_NQR_line_MHz": 0.737}, "Te1": {"Vzz_1e21_V_per_m2": 2.38, "asymmetry": 0.25}, "Te2": {"Vzz_1e21_V_per_m2": 1.64, "asymmetry": 0.66}}}, "structure": {"cell": {"a": 18.875, "b": 4.219, "c": 8.749, "beta": 104.58}, "sites": [["Y", "4i", 0.1671, 0, 0.1059], ["Y", "4i", 0.1745, 0, 0.5658], ["Y", "4i", 0.4914, 0, 0.7461], ["In", "2a", 0, 0, 0], ["Ge", "4i", 0.3329, 0, 0.6657], ["Te", "2c", 0, 0, 0.5], ["Te", "4i", 0.3351, 0, 0.1685]], "relaxed_in": "r²SCAN+rVV10", "starting_structure": "a calculated one from the Alexandria database"}, "ground_state": {"method": "r²SCAN+rVV10", "program": "dft", "energy_above_hull_meV_per_atom": 73, "magnetic_order": "none"}, "notes_on_the_results": {"notes": ["In 10²¹ V/m², Vzz comes out as +0.33 (asymmetry 0.15) at Y1. That isn't given as a value, since it changes much with the k-points.", "At In, a coarser mesh of k-points changes the gradient by 7%.", "By Löwdin's projections, In's p orbital along the axis of Vzz holds 0.77 electrons, and the two across it 0.92 each on average. These counts move charge from anions to cations, so they compare only between sites with like neighbours, and to about 0.03 electron. In our tests an imbalance of under 0.2 electron followed the gradient poorly.", "At Y2, Y3, Ge, Te1 and Te2, a coarser mesh of k-points may change the gradient by up to a quarter, or by 0.04 × 10²¹ V/m² where it is small.", "Where the asymmetry is near 1, Vzz's sign and axis say little."]}, "run_times": {"this_property": ["r²SCAN+rVV10 single point with electric field gradients, 2 runs (12 atoms): 25 s (288 k-points) and 44 s (600 k-points) on 16 vCPUs (Intel Xeon).", "r²SCAN+rVV10 single point (12 atoms, 288 k-points): 27 s on 16 vCPUs (Intel Xeon).", "Together these used 26 vCPU-minutes."]}}